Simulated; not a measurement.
{"formula": "C12H8N6O2S", "space_group": "C2/c", "property": "relaxed structure and formation energy", "method": {"name": "r²SCAN+rVV10", "program": "dft", "known_error": "On molecular and organic crystals with hydrogen in our tests, none with a Hubbard U, it put 14 formation energies 0.1 eV per atom below their measured enthalpies, and made volumes 5% too small, on average. Its competing phases and elements may have used any of our builds. Put on one zero, their energies agreed within 0.13 meV per atom in nine of ten, but about one magnetic run in fifty ended in another state."}, "notes": ["The hull is built from a list of measured and predicted phases of these elements, in the same method. Most of those were relaxed by a learned potential and then loosely by DFT, which in a few left the potential's cell as it was.", "The formation energy leaves out zero-point energy, which matters with so much hydrogen.", "The cohesive energy is relative to free atoms, and not to free molecules.", "An organic compound can lie far above the hull and still keep, since its bonds change only over high barriers.", "The groups are judged by their atoms' distances, and leave out bonds to metals.", "A label such as C1 counts that element's sites, in the structure's order.", "The formation energy is relative to graphite, H₂ molecules, O₂ molecules, N₂ molecules and orthorhombic S₈.", "Our list of phases has no other structure of this formula, so none was compared.", "In a crystal of molecules, the gap in r²SCAN+rVV10 was typically 35 to 45% narrower than by G₀W₀ in our tests."], "structure": {"cell": {"a": 20.308, "b": 5.214, "c": 14.639, "beta": 130.6}, "sites": [["C", "8f", 0.0792, 0.2349, 0.1405], ["C", "8f", 0.1041, 0.2266, 0.2541], ["C", "8f", 0.1149, 0.0484, 0.1168], ["C", "8f", 0.1623, 0.0429, 0.3404], ["C", "8f", 0.1734, 0.1364, 0.7026], ["C", "8f", 0.1988, 0.1423, 0.8162], ["H", "8f", 0.034, 0.3759, 0.0742], ["H", "8f", 0.0971, 0.0456, 0.0294], ["H", "8f", 0.199, 0.2768, 0.6782], ["H", "8f", 0.2442, 0.2829, 0.8836], ["O", "8f", 0.0125, 0.3039, 0.8459], ["N", "8f", 0.0837, 0.3705, 0.3118], ["N", "8f", 0.1254, 0.2678, 0.4264], ["N", "8f", 0.1719, 0.0807, 0.4419], ["S", "4e", 0, 0.5695, 0.25]], "relaxed_in": "r²SCAN+rVV10", "before_relaxation": {"source": "a measured one from the Crystallography Open Database", "space_group": "C2/c", "cell": {"a": 20.889, "b": 5.225, "c": 14.856, "beta": 131.12}, "sites": [["C", "8f", 0.0784, 0.2359, 0.1412], ["C", "8f", 0.1029, 0.2241, 0.2536], ["C", "8f", 0.1146, 0.0558, 0.1186], ["C", "8f", 0.1611, 0.0447, 0.3394], ["C", "8f", 0.1733, 0.1264, 0.7042], ["C", "8f", 0.1982, 0.1351, 0.8159], ["H", "8f", 0.0391, 0.3599, 0.0835], ["H", "8f", 0.0994, 0.055, 0.0426], ["H", "8f", 0.1965, 0.2467, 0.6843], ["H", "8f", 0.2385, 0.2567, 0.8741], ["O", "8f", 0.0132, 0.3134, 0.845], ["N", "8f", 0.0819, 0.3647, 0.3104], ["N", "8f", 0.1239, 0.2617, 0.4249], ["N", "8f", 0.171, 0.0783, 0.4409], ["S", "4e", 0, 0.5605, 0.25]]}}, "values": {"formation_energy_eV_per_atom": 0.031, "energy_above_hull_meV_per_atom": 352, "cohesive_energy_eV_per_atom": 5.1, "band_gap_eV": 3.09, "gap_is_direct": false, "least_direct_gap_eV": 3.12, "density_g_per_cm3": 1.69, "volume_Å3_per_atom": 10.15, "magnetic_order": "none", "covalent_groups_of_non_metals_per_formula_unit": {"C12H8N6O2S": 1}, "dimensions_of_bonding": 0, "is_polar": false, "nearest_neighbours_Å": {"C–H": 1.08, "N–N": 1.27, "C–N": 1.38, "O–S": 1.42}, "neighbours": {"C1, C3, C5 and C6": "1 H at 1.08 Å and 2 C at 1.38 to 1.41 Å (C–C–C 116 to 122°)", "C2 and C4": "1 N at 1.38 Å and 2 C at 1.39 to 1.40 Å", "H1, H2, H3 and H4": "1 C at 1.08 Å", "O": "1 S at 1.42 Å", "N1": "1 C at 1.38 Å, 1 N at 1.40 Å (C–N–N 110°) and 1 S at 1.67 Å", "N2": "2 N at 1.27 and 1.40 Å (108° apart)", "N3": "1 N at 1.27 Å and 1 C at 1.38 Å (N–N–C 110°)", "S": "2 O at 1.42 Å (125° apart) and 2 N at 1.67 Å"}, "lowest_mixture_of_other_formulas": [{"formula": "NH4CH2O2N", "space_group": "Ibam", "share_of_atoms": 0.379, "formation_energy_eV_per_atom": -0.731, "structure_is_from": "the Materials Project"}, {"formula": "C", "share_of_atoms": 0.372}, {"formula": "N2", "space_group": "P4_2/mnm", "share_of_atoms": 0.11, "formation_energy_eV_per_atom": -0.047, "structure_is_from": "the Materials Project"}, {"formula": "(NH4)2S5", "space_group": "P2_1/c", "share_of_atoms": 0.103, "formation_energy_eV_per_atom": -0.3, "structure_is_from": "the Materials Project"}, {"formula": "C3H6N6", "space_group": "P2_1/c", "share_of_atoms": 0.035, "formation_energy_eV_per_atom": -0.23}], "energy_above_that_mixture_meV_per_atom": 352}, "measured": ["Measured at 103 K: a = 20.889 Å, b = 5.225 Å, c = 14.856 Å and β = 131.12° (Journal of Organic Chemistry, 2007; COD 4024064). The relaxed volume is 3.6% smaller. In the measured cell, the relaxed fractional coordinates put every atom but H within 0.06 Å of its measured place, and every H within 0.21 Å. A measured place of H is often rough, above all where it was found with X-rays, which hardly see H and put it too near the atom that it is bonded to."], "notes_on_the_results": {"notes": ["DFT reaches this structure both by itself and after a learned potential has taken the relaxation's first steps. No distortion of lower symmetry was looked for, except any that an order of spins or orbitals brings, so the crystal may be unstable against one.", "The strongest bonds, judged by their lengths, form separate C₁₂H₈O₂N₆S groups, and the shortest contact between those is H–H at 2.10 Å. Between atoms other than H it is N–N at 3.01 Å.", "No moments survive from a start with parallel spins.", "The band gap is indirect, from a point near k = (0, 0.5, 0) to the zone-boundary point k = (1, 0, 0). The least direct gap lies at the zone-boundary point k = (1, 0, 0). Here k is in the reciprocal axes of the conventional cell."]}, "run_times": {"relaxation_and_ground_state": ["The learned potential PET-MAD, first guess at the structure, which DFT may not use (58 atoms): 21 s on 4 vCPUs (Intel Xeon).", "r²SCAN+rVV10 single point, 2 runs (58 atoms, 24 k-points, spin-polarised): 10 to 13 s each on 16 vCPUs (AMD EPYC).", "r²SCAN+rVV10 relaxation, 5 runs (58 atoms): from 8 s (24 k-points, 2 steps) to 35 s (24 k-points, 15 steps) on 16 vCPUs (AMD EPYC), summing to 88 s.", "r²SCAN+rVV10 single point with band energies, 2 runs (58 atoms, 24 k-points): 10 s (bands at 14 k-points) and 17 s (bands at 36 k-points) on 16 vCPUs.", "Together these used 38 vCPU-minutes."]}}